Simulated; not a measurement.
{"formula": "Tl2PbMo2O8", "space_group": "R-3m", "property": "refractive index and optical absorption", "method": {"name": "r²SCAN with spin–orbit coupling, by independent particles, with the shift that would give HSE06's gap without the coupling, and without excitons, local fields or phonons", "program": "dft", "known_error": "In our tests it missed 15 measured gaps of compounds of Tl, Pb or Bi by 0.4 eV on average, mostly too low, and eight refractive indices were 4% too high."}, "notes": ["Each transition is smeared by 0.1 eV, which limits how well an onset is placed.", "The onsets share the error of HSE06's gap. In our tests on 35 oxides of early transition metals to which it gave over 4 eV, HSE06's gap was always wider than the measured one, mostly an edge of absorption, by 1.0 eV on average.", "The remaining notes are on the crystal's structure and ground state.", "In a wide-gap oxide of Ti, V, Nb, Ta, Mo or W, the gap in r²SCAN is typically 0 to 15% below the measured edge of absorption, by our tests.", "With spin–orbit coupling a gap in r²SCAN is usually too narrow, so it needn't be nearer the real one than the gap without."], "structure": {"cell": {"a": 6.05, "c": 21.601}, "sites": [["Tl", "6c", 0, 0, 0.1922], ["Pb", "3a", 0, 0, 0], ["Mo", "6c", 0, 0, 0.3948], ["O", "6c", 0, 0, 0.314], ["O", "18h", 0.1612, 0.8388, 0.5794]], "relaxed_in": "r²SCAN", "starting_structure": "a calculated one from the Materials Cloud three-dimensional crystals database, as copied in the data set Massive Atomic Diversity"}, "values": {"refractive_index_at_long_wavelengths": 2.17, "electronic_permittivity": 4.72, "refractive_index_at_589_nm": 2.25, "refractive_index_at_589_nm_by_polarisation": {"across c": 2.26, "along c": 2.23}, "birefringence_at_long_wavelengths": 0.012, "birefringence_at_589_nm": 0.029, "abbe_number": 20, "onset_of_direct_absorption_at_1_per_μm_eV": 3.95, "onset_above_band_gap_eV": 0.02, "onset_of_direct_absorption_at_10_per_μm_eV": 4.37, "direct_absorption_at_589_nm_per_μm": 0, "efficiency_of_an_ideal_solar_cell_0.5_μm_thick_by_direct_absorption_percent": 0.0}, "ground_state": {"method": "r²SCAN", "program": "dft", "energy_above_hull_meV_per_atom": 25, "magnetic_order": "none"}, "notes_on_the_results": {"notes": ["Every transition is moved up by 0.76 eV, which without the coupling would make the least direct gap 4.36 eV, as in HSE06. The coupling narrows r²SCAN's least direct gap by 0.41 eV, to 3.19 eV, which the shift makes 3.95 eV. It narrows r²SCAN's band gap by 0.40 eV, and the same change turns the 4.34 eV in HSE06 into 3.94 eV.", "Some polarisation reaches 1 per μm at 3.95 eV, and at 4.29 eV all of them do, a spread of 0.34 eV. By axis, it is first reached at 3.95 eV across c and 4.29 eV along c.", "Up to 11 eV, the mean ε₂, smoothed, has peaks of 7.6 at 6.3 eV and 7.9 at 8.2 eV.", "Without the coupling, by the same functional and shift, absorption would reach 1 per μm at 4.36 eV, which is 0.02 eV above its band gap of 4.34 eV; the spread between polarisations would be 0.36 eV; the index at 589 nm would be 2.22; the Abbe number would be 22.0; a film's efficiency would be 0.0%."]}, "run_times": {"this_property": ["r²SCAN single point, 2 runs (13 atoms): 8 s (50 k-points) and 12 s (196 k-points) on 4 vCPUs (AMD EPYC).", "HSE06 single point with band energies (13 atoms, 25 k-points, bands at 5 k-points): 15 s on 16 vCPUs (AMD EPYC).", "r²SCAN+SOC single point with band energies (13 atoms, 50 k-points, with a search for the band edges over many further k-points): 9 s on 16 vCPUs (AMD EPYC).", "r²SCAN+SOC single point with independent-particle optics (13 atoms, 108 k-points, 6,912-point k-mesh for the optics, 112 empty bands): 27 min on 32 vCPUs (AMD EPYC).", "r²SCAN single point with independent-particle optics (13 atoms, 108 k-points, 6,912-point k-mesh for the optics, 56 empty bands): 3.3 min on 16 vCPUs (AMD EPYC).", "r²SCAN single point with independent-particle optics (13 atoms, 108 k-points, 56 empty bands): 8.9 min on 4 vCPUs (AMD EPYC).", "Together these used 16 vCPU-hours."]}}